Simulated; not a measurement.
{"formula": "B4C", "space_group": "R-3m", "property": "relaxed structure and ground state", "method": {"name": "optB88-vdW", "program": "VASP 6.6.1", "in_general": "The crystal is relaxed with density functional theory in VASP, a plane-wave PAW code, using optB88-vdW, a nonlocal van der Waals functional, with spin. DFT starts from a learned potential's guess (PET-MAD or PET-OMat) where that lies near the starting structure, and from the starting structure too where the guess goes far. A few collinear magnetic orders are tried wherever a moment survives, and the relaxation keeps the starting symmetry unless such an order lowers it. All this is at 0 K, for perfectly ordered crystals, without zero-point energy, spin–orbit coupling or a Hubbard U. VASP gives the energies, forces and stresses, and our own optimiser moves the atoms and the cell, with the stress corrected for the finite cutoff.", "caveats": ["This is the ideal B₁₂(CCC) structure that was first published. Real boron carbide has mostly B₁₁C icosahedra and C–B–C chains, and a model of that is calculated apart."]}, "values": {"volume_Å3_per_atom": 7.42, "density_g_per_cm3": 2.47, "formation_energy_eV_per_atom": -0.053, "band_gap_eV": 1.61, "least_direct_gap_eV": 1.64, "magnetic_order": "none"}, "structure": {"cell": {"a": 5.645, "c": 12.106}, "sites": [["B", "18h", 0.1081, 0.8919, 0.3859], ["B", "18h", 0.166, 0.834, 0.1405], ["C", "3a", 0, 0, 0], ["C", "6c", 0, 0, 0.1099]], "relaxed_in": "optB88-vdW", "starting_structure": "a calculated one from the Materials Project", "before_relaxation": {"space_group": "R-3m", "cell": {"a": 5.634, "c": 12.077}, "sites": [["B", "18h", 0.108, 0.892, 0.3861], ["B", "18h", 0.1659, 0.8341, 0.1405], ["C", "3a", 0, 0, 0], ["C", "6c", 0, 0, 0.1099]]}}, "notes_on_the_results": {"notes": ["Relaxed B₄C: space group R-3m, 15 atoms in the primitive cell, 7.42 Å³ per atom, 2.47 g/cm³", "Neighbours: B1 has 6 B (1 at 1.71, 3 at 1.79 and 2 at 1.83 Å). B2 has 1 C at 1.66 Å and 5 B (2 at 1.75 and 3 at 1.79 Å). C1 has 2 C at 1.33 Å (180° apart). C2 has 1 C at 1.33 Å and 3 B at 1.66 Å.", "Formation energy: −0.053 eV per atom, from α-rhombohedral B (space group R-3m) and graphite (space group P6_3/mmc).", "Magnetism: no moments survive from a start with parallel spins.", "Band gap (optB88-vdW): 1.61 eV, indirect, from a point near k = (0.33, 0, 0.29) to a point near k = (0.54, 0, 0.11). At their nearest, the two edges' k-points lie 0.28 Å⁻¹ apart. The least direct gap is 1.64 eV, at the zone-boundary point k = (0.5, 0, 0.5). Here k is in the reciprocal axes of the conventional cell."]}, "run_times": {"this_calculation": ["The learned potential PET-MAD, first guess at the structure, which DFT may not use (15 atoms): 11 s on 4 vCPUs (AMD EPYC).", "VASP, optB88-vdW single point, 2 runs (15 atoms): 22 s (50 k-points, spin-polarised, light settings) and 29 s (243 k-points) on 32 vCPUs (AMD EPYC).", "The learned potential PET-OMat, finite-difference Hessian to precondition DFT's relaxation (15 atoms): 11 s on 4 vCPUs (AMD EPYC).", "VASP, optB88-vdW relaxation (15 atoms, 50 k-points, 3 steps): 38 s on 32 vCPUs (AMD EPYC).", "VASP, optB88-vdW single point with band energies (15 atoms, 80 k-points, bands at 99 k-points): 43 s on 32 vCPUs (Intel Xeon).", "Together these used 72 vCPU-minutes."]}}